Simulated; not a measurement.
{"formula": "Cs2CaCuBr5", "space_group": "Cmc2_1", "property": "Bader charges", "method": {"name": "r²SCAN+rVV10, with Bader's analysis of the density", "program": "our DFT code", "known_error": "In our tests on over 100 crystals, our DFT code's and VASP's mean charges of an element differed by 0.01 e in the median, and by about 0.3 e at most, in perchlorates, where our DFT code's match a calculation with all the electrons."}, "notes": ["Sites are numbered by element in the order of the structure's list, and are given only where an element's atoms differ by 0.05 e or more.", "A Bader charge is not an oxidation state: in a salt it's usually smaller, and in an alloy it also counts how the atoms share the space.", "Our own script averages the atoms' charges, and gives any maximum of the density on a bond between two like atoms of a non-metal or metalloid to those atoms.", "The remaining notes are on the crystal's structure and ground state.", "r²SCAN binds monovalent Cu in halides too weakly against divalent Cu and the metal, by 0.3 to 0.5 eV for each Cu atom in our tests against measurement. So it makes the real CuCl, CuBr and CuI unstable, and halides with less Cu too stable.", "r²SCAN+rVV10 puts Cu's and Ag's filled d levels too high, so such a compound's gap is typically 1 to 2 eV too narrow, and can close."], "caution": "The crystal's structure or ground state is in some doubt; see the notes after the results.", "values": {"mean_charges_e": {"Cs": 0.84, "Ca": 1.56, "Cu": 0.51, "Br": -0.75}, "charges_of_unlike_sites_e": {"Br1": -0.67, "Br2": -0.81, "Br3": -0.76, "Br4": -0.8, "Br5": -0.7}, "mean_basin_volumes_Å3": {"Cs": 37.6, "Ca": 13.8, "Cu": 16.6, "Br": 40.9}}, "structure": {"cell": {"a": 4.329, "b": 19.605, "c": 14.725}, "sites": [["Cs", "4a", 0, 0.1252, 0], ["Cs", "4a", 0, 0.1274, 0.3544], ["Ca", "4a", 0, 0.1826, 0.6704], ["Cu", "4a", 0, 0.4466, 0.2735], ["Br", "4a", 0, 0.0355, 0.6903], ["Br", "4a", 0, 0.3135, 0.0393], ["Br", "4a", 0, 0.3172, 0.307], ["Br", "4a", 0, 0.3267, 0.6769], ["Br", "4a", 0, 0.4993, 0.42]], "relaxed_in": "r²SCAN+rVV10", "starting_structure": "a calculated one from the Alexandria database"}, "ground_state": {"method": "r²SCAN+rVV10", "program": "our DFT code", "energy_above_hull_meV_per_atom": 36, "magnetic_order": "none"}, "notes_on_the_results": {"notes": ["The remaining notes are on the crystal's structure and ground state.", "The crystal's relaxation moved far from the starting structure."]}, "run_times": {"this_property": ["Our DFT code, r²SCAN+rVV10 single point with Bader charges (18 atoms, 80 k-points): 37 s on 16 vCPUs (Intel Xeon)."]}}